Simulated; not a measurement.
{"formula": "TlCuPdCl6", "space_group": "C2", "property": "band gap", "method": {"name": "HSE06, without phonons or spin–orbit coupling", "program": "dft", "known_error": "In our tests on 44 magnetic insulators of 3d metals, HSE06 missed the measured gap, mostly an edge of absorption, by 0.7 eV on average, and was usually too wide."}, "notes": ["Whether the gap is direct is judged in the zone of the magnetic cell, which is twice as large as the crystal's primitive cell and folds its bands.", "Spin–orbit coupling, which is left out, may narrow this gap.", "In our tests on 202 insulators with thallium, it took 0.15 eV off the gap in the median, and up to 1.0.", "The remaining notes are on the crystal's structure and ground state.", "r²SCAN binds monovalent Cu in halides too weakly against divalent Cu and the metal, by 0.3 to 0.5 eV for each Cu atom in our tests against measurement. So it makes the real CuCl, CuBr and CuI unstable, and halides with less Cu too stable.", "r²SCAN+rVV10 can choose the wrong magnetic order, or give one to a crystal that really has none."], "caution": "The crystal's structure or ground state is in some doubt; see the notes after the results.", "values": {"band_gap_eV": 1.57, "gap_type": "direct", "least_direct_gap_eV": 1.57, "band_gap_with_spin_orbit_eV": null, "sizes_of_the_largest_moments_within_atomic_spheres_μB": {"Cu": 0.67, "Pd": 0.55, "Cl": 0.19}}, "structure": {"cell": {"a": 6.598, "b": 10.388, "c": 6.855, "beta": 93.9}, "sites": [["Tl", "2a", 0, 0, 0], ["Cu", "2b", 0, 0.6801, 0.5], ["Pd", "2b", 0, 0.3447, 0.5], ["Cl", "4c", 0.124, 0.5141, 0.702], ["Cl", "4c", 0.1565, 0.1931, 0.7095], ["Cl", "4c", 0.1741, 0.8277, 0.69]], "relaxed_in": "r²SCAN+rVV10", "starting_structure": "a calculated one from the Alexandria database"}, "ground_state": {"method": "r²SCAN+rVV10", "program": "dft", "energy_above_hull_meV_per_atom": 81, "band_gap_eV": 0.42, "band_gap_with_spin_orbit_eV": 0.41, "magnetic_order": "antiferromagnetic"}, "notes_on_the_results": {"notes": ["HSE06 with spin–orbit coupling isn't set up here for magnets. The change that the coupling makes in r²SCAN+rVV10 would leave a gap of 1.55 eV, but what it does to this partly filled shell there needn't hold in HSE06.", "The remaining notes are on the crystal's structure and ground state.", "The crystal's relaxation began in space group P312 with 9 atoms in the primitive cell, and didn't keep that symmetry.", "Against the structure on which the magnetic orders were first compared, the lowest one's relaxation strains the crystal by up to 7.6% and shifts atoms by up to 0.16 Å."]}, "run_times": {"this_property": ["HSE06 single point with band energies (18 atoms, 18 k-points, bands at 7 k-points, spin-polarised): 1.7 min on 16 vCPUs (Intel Xeon)."]}}